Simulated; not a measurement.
{"material": "amorphous Sc₀.₈Hf₀.₂O₁.₆ on 4H-SiC", "family": "amorphous insulators on GaN and silicon carbide", "design": {"channel": "4H-SiC", "host": "Sc", "guest": "Hf", "share": 0.2, "nitrogen": 0}, "what": "one cell of amorphous Sc₀.₈Hf₀.₂O₁.₆", "formula": "Hf8Sc32O64", "method": "Quenched from the melt with the learned potential PET-MAD, which also gave the vibrations, and relaxed with its cell in r²SCAN (our DFT code). The gap with vibrations is from one snapshot, so its difference from the gap at rest is noisy. A gap is at Γ. It passes over one filled level for every 20 anions, and up to as many empty ones that are spread over fewer than ten atoms. Our DFT code is version 0.2.0, and VASP is version 6.6.1, in our patched build r10. PET-MAD gives forces in two ways, as the gradient of its energy and by a quicker direct prediction, which needn't agree with it. This cell was quenched with the gradient, and the glasses in the method's own check against measurements with the direct forces. The optical permittivity is from r²SCAN in VASP.", "check_against_measurements": {"summary": "Barriers for holes were compared with 18 photoemission values from three groups, mostly of simple oxides on GaN. A change of insulator within one group's values was 0.63 eV off, against 1.03 eV for predicting no change, but among the metal oxides alone it was hardly better than predicting no change. Barriers for electrons failed the same check (1.6 eV off, no better than no change), and oxynitrides, the interface's own dipole and the other properties are unchecked.", "properties": {"barrier for holes": {"bar": "missed, with an error in a change of 0.63 eV, where 0.5 was allowed and predicting no change gives 1.03", "least_change_taken_as_resolved": "0.65 eV"}}, "failed": {"barrier for electrons": "an error in a change of 1.63 eV, against a bar of 0.50 and 1.60 for predicting no change"}}, "known_limit": "Against 12 measured cases on GaN and SiC, ten of this method's conduction edges were within about 0.8 eV, as often high as low. MgO's was about 3 eV too low, and that of an oxide of Al and Ti 1.5 eV too high. So a change in the barrier for electrons between insulators was no better than predicting none.", "caveats": ["By our own rule, a cell is partly crystallised if its cations' strongest Bragg peak is over half a perfect crystal's. Glassy ones have 0.15 to 0.4 of it, and some lie between.", "The hybrid's gaps of these glasses can miss those of real films by about 2 eV either way. Silica's is 9.9 eV against a measured 8.9 (Afanas'ev and Stesmans, 2000), and MgO's barriers on GaN are 2.3 eV for holes and 0.1 for electrons, against a measured 1.2 and 2.8 (Supardan and colleagues, 2019)."], "quench_ps": 13.8, "partly_crystallised": false, "density_g_cm3": 4.91, "optical_permittivity_zz": 4.182, "gap_ev": {"r2scan": 4.493, "hse06": 5.636, "dielectric_dependent_pbe0": 6.295, "dielectric_dependent_pbe0_with_vibrations": 6.003}, "cations": {"Hf": {"anions_around": 5.875, "median_bond_angstrom": 2.049}, "Sc": {"anions_around": 5.844, "median_bond_angstrom": 2.103}}, "largest_force_left_ev_angstrom": 0.054, "structure_from_learned_potential": {"lattice_angstrom": [[10.958, 0.0, 0.0], [0.0, 10.958, 0.0], [0.0, 0.0, 10.958]], "sites_fractional": [["O", 0.4144, 0.7545, 0.123], ["O", 0.7325, 0.3448, 0.9686], ["Sc", 0.3198, 0.3495, 0.0663], ["O", 0.6671, 0.3967, 0.6969], ["Hf", 0.0813, 0.2483, 0.4887], ["Sc", 0.0503, 0.5251, 0.6112], ["O", 0.7475, 0.6285, 0.6333], ["O", 0.8015, 0.8573, 0.2706], ["Sc", 0.7185, 0.8987, 0.9296], ["O", 0.5139, 0.0042, 0.2544], ["O", 0.9605, 0.2428, 0.3527], ["Sc", 0.3597, 0.0692, 0.5424], ["Sc", 0.8364, 0.3103, 0.681], ["O", 0.7529, 0.9342, 0.5619], ["O", 0.174, 0.7038, 0.9482], ["Sc", 0.3221, 0.3805, 0.6507], ["Sc", 0.299, 0.5614, 0.8781], ["O", 0.241, 0.774, 0.6873], ["Sc", 0.337, 0.3155, 0.3475], ["O", 0.4937, 0.7122, 0.6172], ["Sc", 0.5776, 0.3442, 0.864], ["Sc", 0.3855, 0.128, 0.8369], ["Hf", 0.1044, 0.7962, 0.7961], ["Hf", 0.0611, 0.2781, 0.1908], ["O", 0.4336, 0.4619, 0.7873], ["Sc", 0.4419, 0.8424, 0.735], ["O", 0.4079, 0.9999, 0.9796], ["O", 0.3795, 0.2499, 0.52], ["Sc", 0.5632, 0.2958, 0.5643], ["O", 0.7397, 0.2141, 0.5503], ["O", 0.0778, 0.8714, 0.4113], ["Sc", 0.8357, 0.6004, 0.8252], ["O", 0.66, 0.7858, 0.0556], ["Hf", 0.307, 0.8505, 0.0134], ["O", 0.8062, 0.7878, 0.8102], ["O", 0.2416, 0.2331, 0.7681], ["Sc", 0.5691, 0.4283, 0.2559], ["Hf", 0.7708, 0.2491, 0.3703], ["O", 0.745, 0.0882, 0.3085], ["O", 0.0063, 0.9185, 0.6932], ["O", 0.1759, 0.2001, 0.0707], ["Hf", 0.1605, 0.9992, 0.3136], ["Sc", 0.2173, 0.5666, 0.3276], ["O", 0.0104, 0.2365, 0.6554], ["Sc", 0.8173, 0.1775, 0.9551], ["O", 0.5413, 0.0447, 0.5247], ["O", 0.4769, 0.4713, 0.5637], ["Sc", 0.8083, 0.565, 0.4479], ["O", 0.5933, 0.9359, 0.7888], ["O", 0.6429, 0.5777, 0.8673], ["O", 0.6793, 0.0751, 0.0425], ["O", 0.1762, 0.4449, 0.9647], ["Sc", 0.6613, 0.0609, 0.6699], ["Sc", 0.0575, 0.0562, 0.0165], ["O", 0.31, 0.9411, 0.4202], ["O", 0.9798, 0.423, 0.1247], ["O", 0.0135, 0.1717, 0.8774], ["O", 0.2578, 0.9283, 0.1759], ["O", 0.4012, 0.4901, 0.3322], ["Sc", 0.0914, 0.3403, 0.8354], ["O", 0.4023, 0.5094, 0.022], ["O", 0.1891, 0.4814, 0.7282], ["O", 0.1036, 0.6611, 0.2167], ["Sc", 0.5102, 0.1087, 0.1069], ["Sc", 0.8023, 0.471, 0.0958], ["O", 0.9004, 0.6038, 0.9922], ["O", 0.567, 0.7875, 0.358], ["O", 0.639, 0.5611, 0.3785], ["O", 0.3267, 0.7105, 0.3815], ["O", 0.6336, 0.5553, 0.1327], ["Sc", 0.6451, 0.9567, 0.3953], ["O", 0.0207, 0.9762, 0.1969], ["Sc", 0.0991, 0.084, 0.7244], ["Hf", 0.5805, 0.5662, 0.6944], ["O", 0.1898, 0.3912, 0.4954], ["Sc", 0.2103, 0.7868, 0.5031], ["O", 0.7709, 0.1627, 0.7814], ["Sc", 0.5342, 0.6508, 0.0102], ["O", 0.9387, 0.4378, 0.7785], ["O", 0.1293, 0.6242, 0.4799], ["O", 0.438, 0.2775, 0.198], ["Sc", 0.8359, 0.0075, 0.1673], ["O", 0.8987, 0.7184, 0.4777], ["O", 0.208, 0.4022, 0.2245], ["Sc", 0.9624, 0.7615, 0.3073], ["O", 0.5185, 0.2053, 0.7325], ["O", 0.16, 0.948, 0.899], ["O", 0.9253, 0.1755, 0.1114], ["O", 0.8822, 0.9764, 0.9844], ["Sc", 0.4107, 0.8554, 0.2785], ["O", 0.4079, 0.7371, 0.8823], ["O", 0.9922, 0.6708, 0.7182], ["Hf", 0.8566, 0.8071, 0.6333], ["O", 0.848, 0.6157, 0.2667], ["O", 0.3434, 0.9981, 0.7077], ["Sc", 0.6916, 0.711, 0.2311], ["O", 0.7489, 0.3664, 0.2351], ["O", 0.1587, 0.091, 0.5448], ["O", 0.4509, 0.2474, 0.9651], ["Sc", 0.4811, 0.6264, 0.4424], ["O", 0.9097, 0.4257, 0.5205], ["O", 0.1863, 0.1852, 0.3291], ["Sc", 0.0664, 0.5739, 0.0613], ["O", 0.5906, 0.3021, 0.3888]]}, "structure_after_r2scan": {"lattice_angstrom": [[10.88, -0.15, -0.012], [-0.15, 10.862, -0.049], [-0.012, -0.049, 11.137]], "sites_fractional": [["O", 0.4151, 0.7529, 0.1212], ["O", 0.7338, 0.3464, 0.9704], ["Sc", 0.3193, 0.3462, 0.068], ["O", 0.6681, 0.3975, 0.6991], ["Hf", 0.0839, 0.2414, 0.4901], ["Sc", 0.0508, 0.5208, 0.6096], ["O", 0.7457, 0.63, 0.6278], ["O", 0.7967, 0.8622, 0.2737], ["Sc", 0.7194, 0.8955, 0.9261], ["O", 0.5164, 0.0048, 0.2506], ["O", 0.963, 0.2464, 0.3545], ["Sc", 0.3588, 0.0674, 0.5432], ["Sc", 0.8351, 0.31, 0.6799], ["O", 0.751, 0.9328, 0.5633], ["O", 0.1745, 0.7022, 0.9443], ["Sc", 0.3219, 0.3779, 0.6523], ["Sc", 0.2992, 0.5586, 0.8771], ["O", 0.2393, 0.7737, 0.6859], ["Sc", 0.3383, 0.3151, 0.3485], ["O", 0.4938, 0.7126, 0.6191], ["Sc", 0.5777, 0.3519, 0.8671], ["Sc", 0.3864, 0.127, 0.837], ["Hf", 0.1033, 0.7943, 0.7938], ["Hf", 0.059, 0.2783, 0.194], ["O", 0.432, 0.4614, 0.7853], ["Sc", 0.4393, 0.84, 0.7358], ["O", 0.411, 0.9978, 0.977], ["O", 0.3779, 0.2495, 0.5205], ["Sc", 0.5635, 0.2933, 0.5667], ["O", 0.7389, 0.2118, 0.5512], ["O", 0.0798, 0.8728, 0.4052], ["Sc", 0.8373, 0.5968, 0.827], ["O", 0.6634, 0.7862, 0.0564], ["Hf", 0.3087, 0.8469, 0.0119], ["O", 0.8077, 0.7843, 0.8094], ["O", 0.2428, 0.232, 0.7699], ["Sc", 0.5706, 0.4291, 0.2595], ["Hf", 0.7729, 0.2555, 0.3756], ["O", 0.7478, 0.0942, 0.3096], ["O", 0.0076, 0.9159, 0.6927], ["O", 0.1766, 0.1959, 0.0793], ["Hf", 0.1629, 0.9972, 0.3037], ["Sc", 0.2145, 0.5671, 0.3296], ["O", 0.0131, 0.2404, 0.6556], ["Sc", 0.8179, 0.1791, 0.9541], ["O", 0.5417, 0.0478, 0.5245], ["O", 0.4799, 0.4705, 0.5648], ["Sc", 0.8081, 0.5681, 0.444], ["O", 0.5943, 0.9336, 0.7884], ["O", 0.6417, 0.5724, 0.8673], ["O", 0.6802, 0.0754, 0.0425], ["O", 0.1755, 0.4411, 0.9655], ["Sc", 0.6613, 0.0592, 0.6701], ["Sc", 0.0563, 0.0536, 0.0156], ["O", 0.3093, 0.9449, 0.4141], ["O", 0.9813, 0.4239, 0.1284], ["O", 0.0142, 0.1716, 0.8792], ["O", 0.2593, 0.9259, 0.1707], ["O", 0.4015, 0.4917, 0.3365], ["Sc", 0.0899, 0.3411, 0.8329], ["O", 0.4034, 0.5063, 0.0179], ["O", 0.1893, 0.4801, 0.7284], ["O", 0.106, 0.6623, 0.2173], ["Sc", 0.5111, 0.1083, 0.1048], ["Sc", 0.8036, 0.4737, 0.1002], ["O", 0.9038, 0.6017, 0.9911], ["O", 0.5639, 0.7903, 0.3579], ["O", 0.6385, 0.569, 0.3758], ["O", 0.3252, 0.712, 0.3857], ["O", 0.6318, 0.5535, 0.1327], ["Sc", 0.6473, 0.9599, 0.3962], ["O", 0.0167, 0.9706, 0.1937], ["Sc", 0.0984, 0.0853, 0.7259], ["Hf", 0.5802, 0.5666, 0.694], ["O", 0.1885, 0.3906, 0.4982], ["Sc", 0.2066, 0.7899, 0.5022], ["O", 0.7739, 0.1617, 0.7812], ["Sc", 0.5359, 0.6488, 0.0098], ["O", 0.938, 0.4369, 0.7789], ["O", 0.1239, 0.624, 0.4793], ["O", 0.4394, 0.2797, 0.1998], ["Sc", 0.8292, 0.0094, 0.1652], ["O", 0.8963, 0.7258, 0.4722], ["O", 0.2102, 0.4018, 0.2265], ["Sc", 0.9598, 0.7686, 0.3017], ["O", 0.5187, 0.2064, 0.7346], ["O", 0.1609, 0.9472, 0.8991], ["O", 0.9248, 0.1746, 0.1108], ["O", 0.8807, 0.9763, 0.9837], ["Sc", 0.4098, 0.8542, 0.2761], ["O", 0.41, 0.7341, 0.8823], ["O", 0.9898, 0.6672, 0.7138], ["Hf", 0.8531, 0.8039, 0.6314], ["O", 0.8467, 0.6198, 0.2611], ["O", 0.3462, 0.9972, 0.7069], ["Sc", 0.6881, 0.7128, 0.2319], ["O", 0.7509, 0.3709, 0.2408], ["O", 0.16, 0.0894, 0.5518], ["O", 0.4512, 0.2481, 0.9669], ["Sc", 0.4813, 0.6295, 0.4455], ["O", 0.9016, 0.4267, 0.5204], ["O", 0.1866, 0.1826, 0.3319], ["Sc", 0.0698, 0.5744, 0.0619], ["O", 0.5923, 0.3072, 0.3941]]}, "run_times": ["r²SCAN and HSE06 on the channel's crystal in our DFT code (8 atoms): 8 s on 16 vCPUs (Intel Xeon).", "melt and quench of the insulator on the channel with PET-MAD, 10 runs (284 atoms): 806 to 1,730 s each on 16 vCPUs (AMD EPYC, Intel Xeon).", "r²SCAN relaxation of the stack in our DFT code, 10 runs (380 atoms): 198 to 506 s each on 16 vCPUs (AMD EPYC, Intel Xeon).", "melt, quench and vibrations of the glass with PET-MAD, on its energy's gradient, 6 runs (104 atoms): 3,239 to 3,490 s each on 4 vCPUs (AMD EPYC).", "r²SCAN relaxation of the glass in our DFT code, 6 runs (104 atoms): 71 to 275 s each on 16 vCPUs (AMD EPYC, Intel Xeon).", "levels of the glass in our DFT code, once with HSE06 and twice with dielectric-dependent PBE0, 6 runs (104 atoms): 280 to 722 s each on 16 vCPUs (AMD EPYC, Intel Xeon)."]}